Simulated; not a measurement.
{"formula": "Cu2Zn5", "space_group": "C2/c", "property": "electric field gradients and quadrupole couplings", "method": {"name": "r²SCAN", "program": "dft", "known_error": "In our tests on 74 crystals, 83 quadrupole couplings of various elements lay typically 10% from the measured ones, and within 25% four times in five, though small ones can be far off."}, "notes": ["The gradients are for atoms at rest. Vzz is the tensor's principal value of largest size. A coupling is the size of eQVzz/h, for the isotope's tabulated quadrupole moment Q (Stone, IAEA, INDC(NDS)-0833, 2021). A site's number counts its element's sites in the structure's order."], "caution": "Some of these results are doubtful; see the notes after them.", "structure": {"cell": {"a": 11.707, "b": 4.595, "c": 6.823, "beta": 95.1}, "sites": [["Cu", "8f", 0.0727, 0.1692, 0.1071], ["Zn", "4e", 0, 0.6831, 0.25], ["Zn", "8f", 0.1362, 0.3285, 0.4615], ["Zn", "8f", 0.2149, 0.1602, 0.8236]], "relaxed_in": "r²SCAN", "starting_structure": "a calculated one from the Alexandria database"}, "values": {"sites": {"Cu": {"Vzz_1e21_V_per_m2": 0.73, "asymmetry": 0.32, "Vzz_axis": "at 41° to its shortest bond (to Zn)", "isotope": "63Cu", "quadrupole_coupling_size_MHz": 3.9, "highest_NQR_line_MHz": 1.98}, "Zn1": {"Vzz_1e21_V_per_m2": 1.2, "asymmetry": 0.54, "isotope": "67Zn", "quadrupole_coupling_size_MHz": 3.55, "highest_NQR_line_MHz": 1.01}, "Zn2": {"Vzz_1e21_V_per_m2": -0.81, "asymmetry": 0.52, "isotope": "67Zn", "quadrupole_coupling_size_MHz": 2.38, "highest_NQR_line_MHz": 0.682}, "Zn3": {"Vzz_1e21_V_per_m2": -1.54, "asymmetry": 0.57, "isotope": "67Zn", "quadrupole_coupling_size_MHz": 4.54, "highest_NQR_line_MHz": 1.29}}}, "ground_state": {"method": "r²SCAN", "program": "dft", "energy_above_hull_meV_per_atom": 15, "magnetic_order": "none"}, "notes_on_the_results": {"notes": ["At Cu, a coarser mesh of k-points changes the gradient by 6%.", "By Löwdin's projections, Cu's d orbitals hold 9.82 electrons, and dxy + dx²−y² − (dxz + dyz)/2 − dz² is 0.00, with z along the axis of Vzz. These counts move charge from anions to cations, so they compare only between sites with like neighbours, and to about 0.03 electron. A positive imbalance makes Vzz more positive, but uneven p orbitals, which aren't counted, often outweigh it.", "At Zn1, Zn2 and Zn3, a coarser mesh of k-points may change the gradient by up to a quarter, or by 0.04 × 10²¹ V/m² where it is small.", "The remaining notes are on the crystal's structure and ground state.", "Learned potentials relaxed some other structures of this formula and put them higher, and DFT didn't calculate them, so one may still be lower."]}, "run_times": {"this_property": ["r²SCAN single point with electric field gradients, 2 runs (14 atoms): 20 s (576 k-points) and 38 s (1,080 k-points) on 16 vCPUs (AMD EPYC).", "r²SCAN single point (14 atoms, 576 k-points): 33 s on 16 vCPUs (AMD EPYC).", "Together these used 24 vCPU-minutes."]}}